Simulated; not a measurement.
{"formula": "YScV2O8", "space_group": "I-4m2", "property": "effective masses", "method": {"name": "r²SCAN without spin–orbit coupling or phonons, as the bare bands' conductivity masses, averaged over each edge's carriers at 300 K", "program": "The DFT code and BoltzTraP2 26.3.1", "known_error": "We have no test on bands as narrow as its holes', whose masses depend strongly on the functional, and whose real carriers often hop as small polarons, while in our tests the electrons' masses of 12 semiconductors were 8% off HSE06's."}, "notes": ["A carrier's mass is the harmonic mean over directions.", "The distance to the next band is the least at one k-point, among the states within 0.1 eV of the edge.", "The remaining notes are on the crystal's structure and ground state.", "In our tests on thirteen oxides of pentavalent V, the gap in r²SCAN was from 13% narrower than the measured one to 30% wider, and more often wider."], "structure": {"cell": {"a": 6.968, "c": 6.186}, "sites": [["Y", "2a", 0, 0, 0], ["Sc", "2c", 0, 0.5, 0.25], ["V", "2b", 0, 0, 0.5], ["V", "2d", 0, 0.5, 0.75], ["O", "8i", 0.1923, 0, 0.6717], ["O", "8i", 0.3169, 0, 0.0685]], "relaxed_in": "r²SCAN", "starting_structure": "a calculated one, made by putting other elements into a structure from the Materials Project or the Crystallography Open Database and relaxing it with the learned potential PET-OMat"}, "values": {"electron_mass_mₑ": 1.2, "electron_masses_by_direction_mₑ": {"in the ab plane": 1.4, "along c": 0.97}, "electron_density_of_states_mass_mₑ": 1.2, "effective_density_of_conduction_states_at_300_K_per_cm3": 3.2e+19, "conduction_bottom_at": "Γ", "distance_to_the_next_conduction_band_eV": 0.66, "hole_mass_mₑ": 4.0, "hole_masses_by_direction_mₑ": {"in the ab plane": 3.3, "along c": 6.8}, "hole_density_of_states_mass_mₑ": 5.5, "effective_density_of_valence_states_at_300_K_per_cm3": 3.2e+20, "valence_top_at": "Γ", "distance_to_the_next_valence_band_eV": 0.11}, "ground_state": {"method": "r²SCAN", "program": "dft", "energy_above_hull_meV_per_atom": 17, "magnetic_order": "none"}, "run_times": {"this_property": ["r²SCAN single point with band energies, 3 runs (12 atoms, 4×4×4 k-mesh): from 7 s (bands at 1 k-point) to 14 s (bands at 99 k-points) on 4 vCPUs (AMD EPYC), summing to 33 s.", "r²SCAN single point with band energies, 3 runs (12 atoms, 4×4×4 k-mesh): from 11 s (bands at 195 k-points) to 14 s (bands at 320 k-points) on 16 vCPUs (AMD EPYC), summing to 37 s.", "BoltzTraP2, band interpolation and Boltzmann transport (12 atoms, 7 bands, 306 irreducible k-points): 4 s on 4 vCPUs (AMD EPYC).", "Together these used 12 vCPU-minutes."]}}